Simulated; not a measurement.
{"formula": "CrNbO4", "space_group": "I4_1md", "property": "dielectric response", "method": {"name": "r²SCAN+U (U = 1 eV on Cr) finite displacements for the vibrations and the Born charges, by forces and Berry phases, and HSE06 perturbation theory for the electronic permittivity, at 0 K, in its magnetic order and averaged over that order's domains", "program": "dft", "known_error": "In our tests of this method on magnetic insulators in which HSE06 gave a value, most of them with a U, the electronic permittivity was typically 5% from the measured one (12 crystals, whose mean errors reached 10%), and the static one typically 7% (15, many measured at room temperature, whose mean errors reached 21%)."}, "notes": ["Perturbation theory here doesn't take r²SCAN with spin, so the electronic permittivity is HSE06's, on the same structure.", "The indices and the reflectance, at normal incidence, hold well below the gap and above the vibrations, and the polarisability is by Clausius and Mossotti's relation. A single permittivity is a mean over directions, and the single index and the reflectance follow from the mean electronic permittivity. The principal indices are listed lowest first, and the birefringence is their spread.", "Tensors have x along a and y in the plane of a and b, and a Born tensor is that of the atom at its site's listed position, with a row for each direction of the field. An element's sites are numbered in the structure's order.", "The listed frequencies are harmonic, at Γ and transverse, with each degenerate set given once. Stability away from Γ wasn't calculated.", "The static permittivity is for a cell that keeps its shape, so it leaves out any part from a piezoelectric strain.", "The remaining notes are on the crystal's structure and ground state.", "In our tests on oxides, the gap in r²SCAN with a U missed measured ones by 0.5 eV on average, and was about as often too wide as too narrow.", "r²SCAN+U can choose the wrong magnetic order, or give one to a crystal that really has none."], "caution": "The crystal's structure or ground state is in some doubt; see the notes after the results.", "values": {"static_permittivity": 52.4, "electronic_permittivity": 5.39, "ionic_permittivity": 47.0, "refractive_index": 2.32, "principal_refractive_indices": [2.288, 2.288, 2.389], "birefringence": 0.101, "reflectance_below_the_gap": 0.158, "electronic_polarisability_Å3_per_formula_unit": 9.28, "static_permittivity_tensor": [[67.1, 0, 0], [0, 67.1, 0], [0, 0, 23.1]], "electronic_permittivity_tensor": [[5.23, 0, 0], [0, 5.23, 0], [0, 0, 5.71]], "born_charges_e": [{"site": "Cr", "mean": 3.51, "tensor": [[4.1, 0, 0], [0, 2.35, 0], [0, 0, 4.09]]}, {"site": "Nb", "mean": 7.39, "tensor": [[7.93, 0, 0], [0, 6.72, 0], [0, 0, 7.53]]}, {"site": "O1", "mean": -3.05, "tensor": [[-1.2, 0, 0], [0, -4.84, -0.6], [0, -0.19, -3.1]]}, {"site": "O2", "mean": -2.41, "tensor": [[-1.09, 0, 0], [0, -3.43, 0.8], [0, 0.34, -2.71]]}], "infrared_active_frequencies_cm-1": [101, 192, 255, 330, 337, 347, 406, 429, 447, 480, 516, 618, 626, 771], "permittivity_that_each_adds": [26.4, 9.72, 0.48, 0.2, 4.62, 1.79, 0.86, 0.69, 0.17, 0.48, 0.72, 0.76, 0.08, 0.07], "other_optical_frequencies_cm-1": [137, 181, 287, 296, 366, 417, 444, 567, 653, 828], "highest_polar_longitudinal_frequency_cm-1": 820}, "measured": ["Measured on CrNbO4 (P42/mnm): static permittivity 22 (ceramic, at 4 GHz)."], "structure": {"cell": {"a": 6.589, "c": 6.025}, "sites": [["Cr", "4a", 0, 0, 0], ["Nb", "4a", 0, 0, 0.4891], ["O", "8b", 0, 0.1953, 0.753], ["O", "8b", 0, 0.1987, 0.2573]], "relaxed_in": "r²SCAN+U (U = 1 eV on Cr)", "starting_structure": "a calculated one from the Materials Project"}, "ground_state": {"method": "r²SCAN+U", "program": "dft", "energy_above_hull_meV_per_atom": 8, "magnetic_order": "antiferromagnetic"}, "notes_on_the_results": {"notes": ["Of the 47.0 that the ions add to the mean permittivity, 26.4 comes from the vibration at 101 cm⁻¹ (kinetic energy 47% Nb, 29% O and 24% Cr), 9.72 from that at 192 cm⁻¹ (60% O and 37% Nb) and 4.62 from that at 337 cm⁻¹ (57% O and 42% Nb). The polar vibrations' mean frequency, weighted by what each adds and taken over inverse squares, is 126 cm⁻¹.", "The lowest optical vibration's kinetic energy is 47% Nb, 29% O and 24% Cr, and the highest one's 100% O.", "For comparison, the crystal was relaxed again and calculated wholly in PBEsol, with a U of 2.8 eV on Cr. Its volume there is 0.8% smaller. Its gap on the k-mesh is then 1.99 eV. That gives a mean electronic permittivity of 6.78 and a static one of 50.4, with the lowest vibration at 99 cm⁻¹. That relaxation, and any run in PBEsol with phonons or Berry phases, count in this record's times, but not in its values.", "The remaining notes are on the crystal's structure and ground state.", "The crystal lies 8 meV per atom above another structure of this formula, one from Alexandria in space group C2/m."]}, "run_times": {"this_property": ["r²SCAN+U finite-difference Γ-point phonons with their ground state (24 atoms, 63 k-points, spin-polarised): 5.6 min on 16 vCPUs (AMD EPYC).", "r²SCAN+U single point with Berry-phase polarisation, 45 runs (24 atoms, 144 k-points, spin-polarised): 21 s to 1.8 min each on 16 vCPUs, summing to 33 min.", "HSE06 single point (24 atoms, 18 k-points, spin-polarised): 24 s on 16 vCPUs (AMD EPYC).", "HSE06 DFPT permittivity and Born charges with their ground state (24 atoms, 18 k-points, further k-points of its own for the field's response, spin-polarised): 4.9 min on 32 vCPUs (Intel Xeon).", "PBEsol+U single point (24 atoms, 32 k-points, spin-polarised): 17 s on 4 vCPUs (AMD EPYC).", "PBEsol+U single point (24 atoms, 192 k-points, spin-polarised): 24 s on 16 vCPUs (AMD EPYC).", "PBEsol+U relaxation (24 atoms, 32 k-points, spin-polarised, 6 steps): 15 s on 16 vCPUs (AMD EPYC).", "PBEsol+U single point with band energies, 3 runs (24 atoms, 192 k-points, spin-polarised): from 22 s (bands at 17 k-points) to 41 s (bands at 89 k-points) on 16 vCPUs, summing to 87 s.", "PBEsol+U DFPT Γ-point phonons, permittivity and Born charges with their ground state (24 atoms, 63 k-points, further k-points of its own for the field's response, spin-polarised): 80 s on 16 vCPUs (AMD EPYC).", "Together these used 14 vCPU-hours."]}}